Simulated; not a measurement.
{"material": "amorphous SiO₂/largely crystalline HfO₂ with an oxide layer of 75% B and 25% Sm", "family": "dipole layers between amorphous silica and largely crystalline hafnia", "design": {"dopant": "Sm", "codopant": "B", "share": 75}, "added_cations_1e14_per_cm2": {"B": 5.44, "Sm": 1.81}, "method": "Learned potentials made this structure. NEP89 quenched the two films, and PET-MAD relaxed them, and then, with every mass set to 25 u, melted the middle of the stack at 5000 K, held it at 3200 K for 4.5 ps, cooled it to 1400 K in 9 ps and then to 100 K, and relaxed it. r²SCAN in our DFT code at 500 eV (PAW, Γ point, dipole correction) then relaxed it for up to 12 steps, towards 0.12 eV/Å. Atoms tagged 0 stayed where the potentials put them, and those tagged 2 moved as one body. The undoped stacks' and crystalline oxides' values were calculated beforehand in our DFT code, with the same PAW files. A threshold shift is the vacuum step of a blank, which is the same stack with a layer of HfO₂, less this stack's. The learned potential is poor for open 4f shells, so it melted Y in place of Sm, and only the DFT relaxation tells the two apart. There Sm is trivalent, with its 4f electrons held in the core, so their levels are left out of the gap.", "check_against_measurements": "This method missed its check: for six elements, differences between mean shifts were 0.32 V off, where 0.25 was allowed and predicting no change gives 0.44. That supports a large change's direction, and not its size. The other quantities are unchecked. No measured shift was compared for B. No measured shift was compared for Sm.", "limits": "There is no silicon channel, gate metal or fixed charge, and the layer was put at the interface by hand. The potentials have no explicit long-range electrostatics. PET-MAD's energies favour large dipoles more than r²SCAN's do, so it probably exaggerates differences between layers. The slab's free faces can set its gap. The melt's height is fixed by an assumed volume for each oxide, which the added thickness mostly repeats.", "note": "This is one small glass. Its step scatters from glass to glass by 0.6 to 1.2 V, depending on the layer, so only the mean of many is a prediction. A state's shares are as our DFT code divides it among the atoms, and another division would give other shares.", "caution": "Some of these results are doubtful; see the notes after them.", "zero_of_the_shifts": "The blank only adds HfO₂ to HfO₂, which should shift nothing, yet its vacuum step lies 0.26 ± 0.05 V from that of the stack with no layer, for an unknown cause. So the zero of these shifts is unsure by about that much, and those from the blank were mostly more negative than the measured ones. This layer's mean shift is negative from the blank and positive from the stack with no layer, so the calculation doesn't show which way it moves a threshold.", "threshold_shift_of_all_cells_V": {"mean": -0.208, "standard_error": 0.078, "cells": 127, "mean_from_the_stack_with_no_layer": 0.052}, "r2SCAN": {"vacuum_step_hafnia_less_silica_eV": -0.226, "slab_gap_eV": 3.931, "highest_filled_state_shares": {"O": 0.95, "Si": 0.0, "Hf": 0.05, "Sm": 0.0, "B": 0.0}, "lowest_empty_state_shares": {"O": 0.53, "Si": 0.07, "Hf": 0.07, "Sm": 0.32, "B": 0.02}, "threshold_shift_V": -0.74, "largest_force_left_eV_per_angstrom": 1.723, "dopants": {"B": {"effective_coordination_number": 3.13, "oxygen_bond_angstrom": 1.386, "share_of_its_oxygens_on_Si": 0.33, "share_of_its_oxygens_on_Hf": 0.61}, "Sm": {"effective_coordination_number": 5.61, "oxygen_bond_angstrom": 2.344, "share_of_its_oxygens_on_Si": 0.64, "share_of_its_oxygens_on_Hf": 0.55}}, "Si_O_Si_bridges": 41, "oxygens_on_one_Si": 14, "O_O_bonds": 0}, "HSE06_on_that_structure": {"vacuum_step_hafnia_less_silica_eV": -0.299, "slab_gap_eV": 4.964}, "structure_from_the_learned_potentials": {"cell_angstrom": [10.5, 10.5, 29.0], "elements": "O Si Si Si O O O Si O O O O O O O Si O O Si Si O O Si O O Si O O Si O Si O Si O Si O O O Si O O O O O Si Si O O O Si O O O O Si O O Si O O O O O Si O Si O Si Si Si O O O O Hf O O O Hf Hf O Hf O Hf Hf O O Hf O O O O Hf O O O O Hf Hf O O O Hf O O Hf O O O O Hf O Hf Hf O O Hf Hf Hf O O O O O O O O O Hf O O Hf Hf Hf Hf O O O O Hf O O O O Sm B B O O O O O O O B B O O O Sm B O O B", "tags": "00010101100101010011101101110001011110000001000010010101011110101100010112121211111222221212111212222222112122211212121121221211112122121122211111111111111111111111", "positions_angstrom": [[7.743, 0.365, 5.69], [9.655, 6.299, 8.309], [7.18, 1.645, 6.566], [8.567, 5.951, 11.135], [1.966, 5.513, 5.892], [2.296, 3.54, 9.704], [10.245, 7.582, 7.524], [2.296, 9.237, 10.457], [1.035, 9.778, 11.363], [6.762, 8.245, 5.496], [7.498, 1.3, 8.143], [10.206, 2.732, 10.331], [8.402, 5.485, 7.659], [5.92, 0.059, 12.246], [0.429, 5.288, 8.231], [8.88, 3.028, 11.218], [3.124, 0.401, 6.917], [3.268, 7.054, 7.655], [2.614, 9.724, 14.499], [3.15, 5.229, 13.485], [7.212, 6.488, 11.802], [9.973, 4.476, 5.939], [3.925, 6.935, 11.127], [4.859, 7.975, 12.074], [5.882, 6.712, 7.483], [7.532, 5.454, 16.947], [9.706, 5.994, 12.28], [7.347, 10.004, 10.197], [1.796, 0.036, 7.787], [5.55, 1.588, 6.366], [4.544, 6.226, 8.241], [2.544, 7.671, 10.757], [3.195, 3.532, 8.333], [9.168, 6.691, 9.799], [1.197, 0.628, 12.28], [2.004, 0.505, 13.675], [5.939, 5.679, 17.427], [1.057, 1.199, 8.681], [6.973, 10.341, 8.692], [4.412, 6.795, 5.357], [4.245, 4.676, 7.859], [9.366, 8.758, 5.505], [4.045, 2.17, 8.442], [3.595, 5.628, 11.987], [7.913, 9.271, 6.085], [8.308, 4.665, 6.261], [7.144, 5.593, 5.458], [2.264, 9.379, 8.832], [0.272, 3.021, 14.572], [2.872, 6.86, 6.077], [5.365, 10.351, 8.334], [4.725, 6.489, 9.816], [7.734, 9.245, 7.734], [3.591, 10.006, 11.134], [6.051, 6.814, 5.872], [1.873, 1.666, 11.259], [7.751, 3.126, 6.235], [7.397, 0.287, 11.606], [1.755, 5.942, 14.012], [4.133, 9.683, 13.865], [4.435, 5.741, 14.376], [1.903, 3.441, 7.321], [7.621, 3.895, 16.495], [0.908, 4.65, 6.798], [2.867, 3.669, 13.638], [4.614, 9.628, 12.325], [0.64, 10.018, 6.816], [0.274, 8.526, 6.324], [4.538, 0.976, 7.484], [1.225, 2.307, 9.917], [1.712, 7.989, 5.687], [7.797, 1.823, 11.285], [5.434, 7.748, 15.636], [2.292, 5.703, 21.822], [0.107, 2.062, 19.292], [10.265, 2.208, 21.615], [9.431, 9.839, 14.814], [2.292, 9.203, 21.825], [2.312, 0.334, 17.836], [5.237, 5.47, 19.535], [7.354, 1.836, 17.624], [9.935, 5.436, 19.468], [0.541, 7.348, 19.818], [3.758, 9.202, 23.222], [6.422, 0.459, 22.12], [7.538, 2.21, 21.823], [5.01, 5.708, 21.638], [6.422, 7.457, 22.121], [3.695, 1.713, 15.62], [5.053, 0.456, 23.595], [6.104, 7.329, 19.98], [7.868, 3.959, 23.639], [10.218, 9.509, 19.361], [4.174, 1.255, 17.868], [1.019, 3.961, 19.925], [7.535, 9.208, 21.826], [1.639, 2.542, 17.594], [3.758, 2.202, 23.222], [9.015, 2.207, 23.203], [10.307, 7.457, 23.57], [7.867, 0.46, 23.638], [10.263, 5.706, 21.615], [3.757, 5.702, 23.22], [5.01, 9.208, 21.639], [7.786, 8.433, 14.104], [1.581, 7.448, 17.978], [2.61, 7.452, 23.639], [9.062, 0.848, 19.729], [2.61, 3.952, 23.638], [5.053, 7.454, 23.596], [1.178, 0.452, 22.103], [6.419, 0.445, 19.971], [2.376, 4.281, 18.385], [1.178, 3.952, 22.101], [3.038, 4.452, 16.371], [2.61, 0.452, 23.643], [7.499, 2.138, 19.56], [9.015, 5.706, 23.203], [2.243, 2.924, 15.358], [2.429, 9.98, 16.06], [10.308, 3.954, 23.571], [10.366, 8.413, 17.462], [10.305, 0.457, 23.571], [5.053, 3.956, 23.597], [7.243, 8.769, 16.919], [5.011, 2.209, 21.64], [1.277, 0.597, 20.045], [3.417, 6.277, 18.308], [6.548, 9.1, 19.172], [3.878, 4.057, 19.54], [2.293, 2.201, 21.825], [9.047, 8.247, 15.961], [1.177, 7.453, 22.101], [9.014, 9.206, 23.203], [4.167, 6.27, 16.36], [7.537, 5.708, 21.824], [0.744, 5.518, 17.931], [2.233, 9.114, 18.748], [7.868, 7.457, 23.637], [6.422, 3.958, 22.121], [10.263, 9.207, 21.615], [5.534, 2.784, 16.485], [0.241, 0.479, 17.882], [6.516, 3.986, 19.946], [6.334, 6.95, 13.633], [1.514, 7.238, 14.785], [6.837, 2.806, 16.863], [10.34, 1.333, 12.816], [1.882, 8.37, 14.018], [2.361, 7.172, 16.034], [5.088, 8.791, 17.724], [8.026, 6.235, 15.561], [8.465, 10.147, 12.604], [8.464, 5.932, 18.166], [4.518, 1.866, 16.726], [5.909, 8.493, 16.693], [0.09, 7.139, 15.123], [9.246, 3.35, 12.846], [9.103, 3.51, 19.317], [9.977, 5.284, 14.157], [8.564, 9.523, 13.811], [8.445, 8.771, 19.277], [8.24, 4.387, 10.694], [10.148, 2.498, 13.469]]}, "structure_after_r2SCAN": {"cell_angstrom": [10.5, 10.5, 29.0], "elements": "O Si Si Si O O O Si O O O O O O O Si O O Si Si O O Si O O Si O O Si O Si O Si O Si O O O Si O O O O O Si Si O O O Si O O O O Si O O Si O O O O O Si O Si O Si Si Si O O O O Hf O O O Hf Hf O Hf O Hf Hf O O Hf O O O O Hf O O O O Hf Hf O O O Hf O O Hf O O O O Hf O Hf Hf O O Hf Hf Hf O O O O O O O O O Hf O O Hf Hf Hf Hf O O O O Hf O O O O Sm B B O O O O O O O B B O O O Sm B O O B", "tags": "00010101100101010011101101110001011110000001000010010101011110101100010112121211111222221212111212222222112122211212121121221211112122121122211111111111111111111111", "positions_angstrom": [[7.743, 0.365, 5.69], [9.655, 6.299, 8.309], [7.18, 1.645, 6.566], [8.321, 5.878, 11.011], [1.966, 5.513, 5.892], [2.318, 3.522, 9.715], [10.245, 7.582, 7.524], [2.376, 9.144, 10.445], [1.103, 9.666, 11.336], [6.762, 8.245, 5.496], [7.498, 1.3, 8.143], [10.253, 2.705, 10.293], [8.402, 5.485, 7.659], [5.993, -0.021, 12.196], [0.429, 5.288, 8.231], [8.941, 2.954, 11.198], [3.124, 0.401, 6.917], [3.268, 7.054, 7.655], [2.759, 9.606, 14.442], [3.268, 5.019, 13.386], [6.897, 6.392, 11.346], [9.973, 4.476, 5.939], [4.001, 6.853, 11.148], [4.905, 7.854, 12.134], [5.882, 6.712, 7.483], [7.778, 5.163, 16.888], [8.957, 5.988, 12.548], [7.422, 9.973, 10.164], [1.796, 0.036, 7.787], [5.55, 1.588, 6.366], [4.544, 6.226, 8.241], [2.613, 7.578, 10.739], [3.195, 3.532, 8.333], [9.226, 6.606, 9.837], [1.261, 0.508, 12.242], [2.069, 0.385, 13.642], [6.172, 5.335, 17.286], [1.057, 1.199, 8.681], [6.973, 10.341, 8.692], [4.412, 6.795, 5.357], [4.245, 4.676, 7.859], [9.366, 8.758, 5.505], [4.045, 2.17, 8.442], [3.673, 5.474, 11.89], [7.913, 9.271, 6.085], [8.308, 4.665, 6.261], [7.144, 5.593, 5.458], [2.264, 9.379, 8.832], [0.388, 2.783, 14.55], [2.872, 6.86, 6.077], [5.365, 10.351, 8.334], [4.744, 6.485, 9.788], [7.734, 9.245, 7.734], [3.673, 9.896, 11.132], [6.051, 6.814, 5.872], [1.921, 1.578, 11.236], [7.751, 3.126, 6.235], [7.476, 0.198, 11.602], [1.881, 5.798, 13.863], [4.274, 9.662, 13.849], [4.582, 5.465, 14.262], [1.903, 3.441, 7.321], [7.936, 3.643, 16.302], [0.908, 4.65, 6.798], [2.896, 3.472, 13.51], [4.718, 9.506, 12.316], [0.64, 10.018, 6.816], [0.274, 8.526, 6.324], [4.538, 0.976, 7.484], [1.272, 2.272, 9.924], [1.712, 7.989, 5.687], [7.873, 1.744, 11.323], [5.647, 7.461, 15.478], [2.639, 5.314, 21.683], [0.395, 1.705, 19.191], [10.612, 1.819, 21.476], [9.602, 9.705, 14.739], [2.64, 8.815, 21.686], [2.62, 0.024, 17.84], [5.535, 5.083, 19.402], [7.731, 1.567, 17.459], [10.213, 5.056, 19.361], [0.802, 6.965, 19.694], [4.105, 8.814, 23.083], [6.77, 0.071, 21.982], [7.885, 1.822, 21.684], [5.357, 5.32, 21.499], [6.77, 7.068, 21.982], [3.991, 1.498, 15.331], [5.4, 0.068, 23.456], [6.434, 6.929, 19.845], [8.216, 3.571, 23.5], [10.446, 9.156, 19.246], [4.509, 0.888, 17.546], [1.33, 3.601, 19.788], [7.882, 8.82, 21.687], [1.941, 2.181, 17.445], [4.105, 1.813, 23.084], [9.362, 1.819, 23.064], [10.654, 7.069, 23.431], [8.214, 0.072, 23.499], [10.611, 5.318, 21.476], [4.104, 5.314, 23.081], [5.357, 8.819, 21.5], [7.905, 8.32, 14.095], [1.816, 7.099, 17.875], [2.957, 7.063, 23.5], [9.356, 0.479, 19.64], [2.957, 3.564, 23.499], [5.401, 7.065, 23.457], [1.526, 0.064, 21.964], [6.725, 0.066, 19.811], [2.649, 3.939, 18.222], [1.525, 3.564, 21.962], [3.256, 4.142, 16.203], [2.957, 0.063, 23.504], [7.779, 1.767, 19.409], [9.362, 5.318, 23.064], [2.437, 2.582, 15.223], [2.562, 9.837, 15.994], [10.656, 3.566, 23.432], [10.612, 8.085, 17.365], [10.653, 0.068, 23.432], [5.401, 3.567, 23.458], [7.38, 8.571, 16.83], [5.358, 1.821, 21.501], [1.66, 0.275, 19.897], [3.618, 5.917, 18.173], [6.774, 8.714, 19.034], [4.174, 3.68, 19.345], [2.64, 1.812, 21.686], [9.231, 8.126, 15.913], [1.525, 7.065, 21.962], [9.361, 8.818, 23.064], [4.368, 6.013, 16.236], [7.884, 5.319, 21.685], [0.965, 5.151, 17.777], [2.524, 8.736, 18.623], [8.215, 7.068, 23.498], [6.77, 3.57, 21.982], [10.61, 8.818, 21.476], [5.953, 2.353, 16.155], [0.519, 0.13, 17.8], [6.813, 3.61, 19.804], [6.706, 6.559, 13.516], [1.712, 7.083, 14.66], [7.203, 2.489, 16.649], [10.387, 1.179, 12.756], [2.129, 8.218, 13.913], [2.566, 6.935, 15.901], [5.231, 8.276, 17.644], [8.31, 6.065, 15.594], [8.529, 10.006, 12.568], [8.672, 5.55, 18.161], [4.864, 1.514, 16.406], [6.075, 8.167, 16.577], [0.288, 7.072, 14.979], [9.433, 3.27, 12.776], [9.4, 3.133, 19.22], [10.076, 5.105, 14.224], [8.685, 9.392, 13.777], [8.683, 8.419, 19.088], [8.24, 4.266, 10.622], [10.262, 2.34, 13.428]]}, "notes_on_the_results": {"known_limit": "Where our DFT code holds a lanthanide's 4f shell in the core, it uses pslibrary's PAW files with an added f projector. That projector was set by agreement with VASP, so a repeat in VASP isn't wholly independent. "}, "run_times": ["melt and quench of 2 cells with the learned potential PET-MAD, 64 runs (164 atoms): 2,184 to 7,458 s each on 4 vCPUs (AMD EPYC, Intel Xeon).", "r²SCAN relaxation in our DFT code, 128 runs (164 atoms): 127 to 865 s each on 16 vCPUs (AMD EPYC, Intel Xeon).", "HSE06 single point in our DFT code, 4 runs (164 atoms): 640 to 742 s each on 16 vCPUs (AMD EPYC, Intel Xeon)."]}